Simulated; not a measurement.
{"formula": "MgI2", "space_group": "P-3m1", "property": "the formation energy and the cohesive energy", "method": {"name": "the RPA on formation and cohesion, starting from the crystal as relaxed in r²SCAN+rVV10", "program": "VASP 6.6.1", "as_run": ["VASP calculated the energy by the RPA, with exact exchange, on r²SCAN's orbitals, for the structure that r²SCAN+rVV10 relaxed, and moved no atom."], "by_quantity": ["formation energy, cohesive energy: RPA"], "in_general": "Exact exchange plus correlation in the random-phase approximation (RPA), on r²SCAN's orbitals, for the relaxed crystal, its elements and most free atoms, without vibrations. It takes metals and magnets. In our tests it missed 41 measured formation enthalpies by 0.05 eV per atom on average, and r²SCAN by 0.07. Twelve light insulators' cohesive energies were 0.1 to 0.4 eV per atom below the measurements in Goldzak et al. (2022). VASP gives the exchange and correlation energies. In a second check, our DFT code repeats them for the crystal and most elements, but no free atom. Our own scripts combine and extrapolate runs with several cutoffs, k-meshes, boxes and frozen cores.", "caveats": ["The error is judged from the changes with the k-mesh and from tests against a second program. The cohesive energy's error also has an allowance for the free atoms, which is largest, and partly a guess, for an open d shell. Both errors leave out the RPA's own error.", "The RPA's orbitals, r²SCAN's and not PBEsol's, were chosen here partly because they matched measured energies and volumes slightly better, in tests that may have included this crystal."]}, "notes": ["VASP calculated the energy by the RPA, with exact exchange, on r²SCAN's orbitals, for the structure that r²SCAN+rVV10 relaxed, and moved no atom.", "The error is judged from the changes with the k-mesh and from tests against a second program. The cohesive energy's error also has an allowance for the free atoms, which is largest, and partly a guess, for an open d shell. Both errors leave out the RPA's own error. Between two forms of one formula the elements cancel, which usually leaves an error of 0.01 to 0.025 eV per atom. The calculations went as far as 48 k-points for MgI₂."], "values": {"formation_energy_by_the_RPA_in_eV_per_atom": -1.29, "cohesive_energy_by_the_RPA_in_eV_per_atom": 2.54}, "structure": {"cell": {"a": 4.154, "c": 6.881}, "sites": [["Mg", "1a", 0, 0, 0], ["I", "2d", "1/3", "2/3", 0.2425]], "relaxed_in": "r²SCAN+rVV10", "starting_structure": "a measured one from the Crystallography Open Database"}, "notes_on_the_results": {"notes": ["Formation energy by the RPA: −1.29 ± 0.03 eV per atom, from hcp Mg (space group P6_3/mmc) and solid I₂ (space group Cmce), whose energies were found beforehand. Solid Mg and I are as r²SCAN+rVV10 relaxed them.", "r²SCAN+rVV10 itself gives a formation energy of −1.223 eV per atom.", "Cohesive energy by the RPA: 2.54 ± 0.05 eV per atom, from free atoms, without zero-point motion. For comparison, it gives 1.37 for hcp Mg and 1.18 for solid I₂, in eV per atom.", "r²SCAN+rVV10 itself gives a cohesive energy of 2.80 eV per atom. All of these leave out spin–orbit coupling, which lowers a free atom of I, whose shell is open. That alone would make a measured cohesive energy lower, by up to about 0.21 eV per atom."], "on_the_method": {"uncertainty_of_the_calculation": {"formation energy": "0.03 eV per atom", "cohesive energy": "0.05 eV per atom"}}}, "run_times": {"this_calculation": ["Choice of k-meshes: 1 s on 4 vCPUs (AMD EPYC).", "VASP, r²SCAN ground state, 7 runs (3 atoms): from 9 s (12 k-points) to 36 s (864 k-points) on 16 vCPUs, summing to 1.9 min.", "VASP, RPA@r²SCAN total energy with its ground state (3 atoms, 9 k-points, 540 eV cutoff, all bands, 360 eV response cutoff): 6.7 min on 32 vCPUs (AMD EPYC).", "VASP, EXX@r²SCAN energy with its ground state, 2 runs (3 atoms, 9 k-points): 16 to 24 s each on 16 vCPUs.", "VASP, RPA@r²SCAN total energy at reduced cutoffs with its ground state, 3 runs (3 atoms, 400 eV cutoff, bands to 220 eV, 150 eV response cutoff): from 46 s (9 k-points) to 2.5 min (48 k-points) on 16 vCPUs, summing to 4.7 min.", "Together these used 5.5 vCPU-hours."]}}